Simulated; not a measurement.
{"formula": "Sc3AsTe3", "space_group": "P2_1/m", "property": "relaxed structure and formation energy", "method": {"name": "r²SCAN+rVV10", "program": "dft", "known_error": "On compounds with a large volume per atom in our tests, it missed measured formation enthalpies by 0.06 eV per atom and volumes by 1.7% on average. Its competing phases and elements may have used any of our builds. Put on one zero, their energies agreed within 0.13 meV per atom in nine of ten, but about one magnetic run in fifty ended in another state."}, "notes": ["A learned potential took the relaxation's first steps, and DFT finished it. No distortion of lower symmetry was looked for, except any that an order of spins or orbitals brings, so the crystal may be unstable against one.", "The values with spin–orbit coupling rest on a further run, with no atom moved. All the others leave it out.", "The hull is built from a list of measured and predicted phases of these elements, in the same method. Most of those were relaxed by a learned potential and then loosely by DFT, which in a few left the potential's cell as it was.", "In our tests the cohesive energies of 22 transition metals missed by 0.4 eV per atom on average, and a compound carries its elements' errors in proportion.", "The states at the Fermi level are averaged over about 0.1 eV.", "A label such as Sc1 counts that element's sites, in the structure's order.", "The formation energy is relative to hcp Sc (ferromagnetic in r²SCAN+rVV10, unlike the real metal; the moments lower that metal by about 40 meV per Sc atom), grey As and trigonal Te.", "Our list of phases has no other structure of this formula, so none was compared."], "structure": {"cell": {"a": 8.151, "b": 4.015, "c": 11.389, "beta": 89.94}, "sites": [["Sc", "2e", 0.1092, 0.25, 0.1213], ["Sc", "2e", 0.1294, 0.25, 0.6298], ["Sc", "2e", 0.6458, 0.25, 0.1307], ["As", "2e", 0.1215, 0.25, 0.8785], ["Te", "2e", 0.1302, 0.25, 0.372], ["Te", "2e", 0.6208, 0.25, 0.3744], ["Te", "2e", 0.6254, 0.25, 0.8739]], "relaxed_in": "r²SCAN+rVV10", "before_relaxation": {"source": "a calculated one from the Alexandria database", "space_group": "P2_1/m", "cell": {"a": 8.219, "b": 4.015, "c": 11.439, "beta": 90.3}, "sites": [["Sc", "2e", 0.11, 0.25, 0.1204], ["Sc", "2e", 0.1259, 0.25, 0.6316], ["Sc", "2e", 0.6475, 0.25, 0.1286], ["As", "2e", 0.1206, 0.25, 0.8785], ["Te", "2e", 0.1335, 0.25, 0.373], ["Te", "2e", 0.6238, 0.25, 0.3737], ["Te", "2e", 0.6242, 0.25, 0.872]]}}, "values": {"formation_energy_eV_per_atom": -1.442, "energy_above_hull_meV_per_atom": 48, "cohesive_energy_eV_per_atom": 4.76, "band_gap_eV": 0.0, "states_at_fermi_level_per_eV_per_atom": 0.11, "unenhanced_sommerfeld_coefficient_mJ_per_K2_per_mol_of_atoms": 0.26, "density_g_per_cm3": 5.28, "volume_Å3_per_atom": 26.62, "magnetic_order": "none", "formation_energy_with_spin_orbit_eV_per_atom": -1.438, "band_gap_with_spin_orbit_eV": 0.0, "states_at_fermi_level_with_spin_orbit_per_eV_per_atom": 0.11, "dimensions_of_bonding": 3, "is_polar": false, "nearest_neighbours_Å": {"Sc–As": 2.75, "Sc–Te": 2.78}, "neighbours": {"Sc1": "3 As (2 at 2.75 and 1 at 2.77 Å) and 3 Te (1 at 2.86 and 2 at 2.95 Å) [ScAs₃Te₃ octahedron, angles 86 to 94°]", "Sc2": "1 As at 2.83 Å and 5 Te (2 at 2.86, 2 at 2.92 and 1 at 2.94 Å) [ScAsTe₅ octahedron]", "Sc3": "2 As at 2.76 Å and 4 Te (1 at 2.78, 1 at 2.93 and 2 at 2.99 Å) [ScAs₂Te₄ octahedron, angles 84 to 95°]", "As": "6 Sc at 2.75 to 2.83 Å", "Te1": "4 Sc (1 at 2.86, 2 at 2.92 and 1 at 2.94 Å)", "Te2": "3 Sc (1 at 2.78 and 2 at 2.86 Å)", "Te3": "5 Sc (1 at 2.93, 2 at 2.95 and 2 at 2.99 Å)"}, "shortest_distances_of_other_pairs_Å": {"Sc–Sc": 3.78}, "lowest_mixture_of_other_formulas": [{"formula": "Sc2Te3", "space_group": "Fddd", "share_of_atoms": 0.714, "formation_energy_eV_per_atom": -1.442, "structure_is_from": "the Materials Project"}, {"formula": "ScAs", "space_group": "Fm-3m", "share_of_atoms": 0.286, "formation_energy_eV_per_atom": -1.612, "structure_is_from": "the Materials Project"}], "energy_above_that_mixture_meV_per_atom": 48}, "notes_on_the_results": {"notes": ["Through its 3 As and 3 Te, Sc1 shares edges with 10 Sc, and corners with 6 Sc (Sc–As/Te–Sc 176 to 179°). Through its 1 As and 5 Te, Sc2 shares edges with 8 Sc, and corners with 2 Sc (Sc–As/Te–Sc 176 to 179°). Through its 2 As and 4 Te, Sc3 shares edges with 10 Sc, and corners with 4 Sc (Sc–As/Te–Sc 178 to 179°).", "No lower state came from starting with parallel spins.", "It has no gap, as the valence and conduction bands overlap, by at least 0.47 eV.", "With spin–orbit coupling it has no gap, as the valence and conduction bands overlap by at least 0.34 eV. Without it there is none, as they overlap by at least 0.47 eV. The two overlaps come from different k-points, so a change in them needn't all be the coupling's."]}, "run_times": {"relaxation_and_ground_state": ["The learned potential PET-MAD, first guess at the structure, which DFT may not use (14 atoms): 11 s on 4 vCPUs (AMD EPYC).", "r²SCAN+rVV10 single point (14 atoms, 24 k-points, spin-polarised): 25 s on 4 vCPUs (AMD EPYC).", "r²SCAN+rVV10 single point, 4 runs (14 atoms): from 7 s (84 k-points, light settings) to 14 s (84 k-points, spin-polarised, light settings) on 16 vCPUs (AMD EPYC), summing to 43 s.", "r²SCAN+rVV10 relaxation (14 atoms, 120 k-points, 5 steps): 22 s on 16 vCPUs (AMD EPYC).", "r²SCAN+rVV10 single point with band energies, 2 runs (14 atoms, 120 k-points): 10 s (bands at 10 k-points) and 17 s (bands at 154 k-points) on 16 vCPUs (AMD EPYC).", "r²SCAN+rVV10 single point with density of states (14 atoms, 70 k-points, 560-point k-mesh for the density of states): 15 s on 16 vCPUs (AMD EPYC).", "r²SCAN+rVV10+SOC single point with density of states (14 atoms, 70 k-points, 560-point k-mesh for the density of states): 61 s on 16 vCPUs (AMD EPYC).", "r²SCAN+rVV10+SOC single point with band energies (14 atoms, 70 k-points, bands at 10 k-points): 25 s on 16 vCPUs (AMD EPYC).", "Together these used 54 vCPU-minutes."]}}